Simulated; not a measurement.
{"material": "amorphous SiO₂/largely crystalline HfO₂ with an oxide layer of 50% Ge and 50% Li, at 3.6×10¹⁴ cations/cm²", "family": "thinner and thicker dipole layers between amorphous silica and largely crystalline hafnia", "design": {"dopant": "Li", "codopant": "Ge", "share": 50, "cations": 4}, "added_cations_1e14_per_cm2": {"Ge": 1.81, "Li": 1.81}, "method": "Learned potentials made this structure. NEP89 quenched the two films, and PET-MAD relaxed them, and then, with every mass set to 25 u, melted the middle of the stack at 5000 K, held it at 3200 K for 4.5 ps, cooled it to 1400 K in 9 ps and then to 100 K, and relaxed it. r²SCAN at 500 eV (PAW, Γ point, dipole correction) then relaxed it for up to 12 steps, towards 0.12 eV/Å. Atoms tagged 0 stayed where the potentials put them, and those tagged 2 moved as one body. The undoped stacks' and crystalline oxides' values were calculated beforehand in the DFT code, with the same PAW files. A threshold shift is the vacuum step of a blank, which is the same stack with a layer of HfO₂, less this stack's. The blank's layer has as many cations as this one. What HSE06 adds to the blank is taken from a blank with eight. No cell was tested for whether bonds still join the silica to the hafnia.", "check_against_measurements": "At this dose the method failed its check. With La, Al and Y, mean shifts from the blank were 0.165 V off, where predicting no shift gives 0.166, though the three came out in the measured order. From the stack with no layer, which wasn't the check's zero, they were 0.05 V off. The measured values were interpolated or scaled from other doses, and the other elements and quantities are unchecked at this one. No measured shift was compared for Ge. No measured shift was compared for Li.", "limits": "There is no silicon channel, gate metal or fixed charge, and the layer was put at the interface by hand. The potentials have no explicit long-range electrostatics. PET-MAD's energies favour large dipoles more than r²SCAN's do, so it probably exaggerates differences between layers. The slab's free faces can set its gap. The melt's height is fixed by an assumed volume for each oxide, which the added thickness mostly repeats.", "note": "This is one small glass. Its step scatters from glass to glass by 0.6 to 1.2 V, depending on the layer, so only the mean of many is a prediction. A state's shares are as the DFT code divides it among the atoms, and another division would give other shares.", "zero_of_the_shifts": "The blank only adds HfO₂ to HfO₂, which should shift nothing, yet its vacuum step lies 0.21 ± 0.05 V from that of the stack with no layer, for an unknown cause. So the zero of these shifts is unsure by about that much, and those from the blank were mostly more negative than the measured ones.", "threshold_shift_of_all_cells_V": {"mean": -0.476, "standard_error": 0.076, "cells": 126, "mean_from_the_stack_with_no_layer": -0.257}, "r2SCAN": {"vacuum_step_hafnia_less_silica_eV": -0.834, "slab_gap_eV": 3.89, "highest_filled_state_shares": {"Si": 0.0, "O": 0.96, "Hf": 0.04, "Li": 0.0, "Ge": 0.0}, "lowest_empty_state_shares": {"Si": 0.0, "O": 0.4, "Hf": 0.6, "Li": 0.0, "Ge": 0.0}, "threshold_shift_V": -0.753, "largest_force_left_eV_per_angstrom": 0.07, "dopants": {"Ge": {"effective_coordination_number": 3.96, "oxygen_bond_angstrom": 1.741, "share_of_its_oxygens_on_Si": 0.75, "share_of_its_oxygens_on_Hf": 0.25}, "Li": {"effective_coordination_number": 2.89, "oxygen_bond_angstrom": 1.928, "share_of_its_oxygens_on_Si": 0.5, "share_of_its_oxygens_on_Hf": 0.83}}, "Si_O_Si_bridges": 41, "oxygens_on_one_Si": 14, "O_O_bonds": 0}, "structure_from_the_learned_potentials": {"cell_angstrom": [10.5, 10.5, 27.0], "elements": "Si Si Si Si O Si O O O O O O O O Si O Si O O O O Si Si O Si O Si Si O Si O Si O O Si O O Si Si O Si O O O Si O Si O O O O O O O O Si O O O Si O O O O O O Si O O O Si O O O O Hf Hf Hf O O Hf O Hf O Hf O O Hf O O Hf Hf O O Hf Hf O O Hf Hf O O O O Hf O O Hf O Hf O O Hf O O O O O O O Hf O O O O Hf Hf O O O O O Hf Hf O O O O O O O O Hf Hf Li O O O Li O Ge Ge O", "tags": "101101010100101010011001100100000010100100011100110111110010110101011110122222222111122111122121111111221112212121212212111211212211122212122222111111111", "positions_angstrom": [[5.719, 1.217, 10.867], [0.029, 0.477, 6.131], [2.965, 4.736, 11.792], [1.823, 0.402, 9.647], [0.359, 4.674, 5.492], [9.386, 3.971, 10.988], [9.82, 3.483, 7.514], [8.529, 5.071, 11.81], [0.684, 6.24, 7.702], [7.263, 1.072, 11.318], [0.181, 1.954, 5.48], [3.672, 9.9, 7.783], [0.286, 7.174, 10.179], [10.15, 7.222, 5.503], [4.646, 3.846, 9.434], [7.643, 7.976, 5.581], [10.405, 5.966, 9.139], [6.54, 6.491, 7.379], [8.519, 3.264, 5.211], [5.485, 0.027, 9.765], [9.602, 1.467, 14.973], [5.299, 6.483, 8.391], [2.772, 0.63, 7.182], [2.965, 9.496, 14.123], [8.193, 10.261, 11.45], [7.267, 3.893, 7.433], [9.726, 9.904, 8.652], [1.588, 9.785, 13.384], [4.418, 3.445, 7.882], [9.18, 8.419, 6.008], [9.658, 9.838, 5.332], [4.358, 3.107, 6.312], [4.987, 6.878, 5.3], [2.139, 1.494, 8.41], [1.009, 7.241, 11.683], [1.559, 10.446, 6.34], [4.864, 1.091, 12.274], [0.732, 6.16, 6.072], [6.57, 6.749, 5.791], [4.987, 7.975, 9.128], [3.713, 6.039, 5.963], [9.44, 8.628, 7.627], [3.912, 6.239, 7.567], [5.447, 2.66, 10.185], [4.337, 9.501, 9.223], [0.372, 9.562, 14.448], [8.556, 4.02, 8.388], [9.779, 0.637, 7.576], [4.31, 4.727, 12.693], [9.173, 6.463, 15.738], [2.232, 6.563, 5.57], [9.032, 10.366, 12.839], [5.544, 5.278, 9.482], [5.894, 6.861, 12.428], [8.422, 3.3, 9.824], [6.62, 8.212, 12.881], [7.074, 5.351, 5.14], [8.817, 5.601, 8.711], [9.988, 4.136, 14.396], [9.993, 3.36, 5.903], [0.152, 4.638, 10.127], [1.22, 1.455, 10.649], [3.708, 4.437, 5.615], [0.76, 9.791, 9.165], [3.584, 1.677, 6.223], [1.393, 8.794, 12.083], [7.146, 3.866, 5.809], [3.318, 4.207, 10.272], [3.081, 9.977, 10.181], [8.869, 10.084, 9.989], [9.518, 10.456, 14.42], [5.812, 2.971, 5.578], [6.81, 2.616, 16.652], [0.613, 6.591, 21.807], [7.617, 6.591, 21.8], [4.116, 10.472, 20.329], [5.866, 2.637, 21.43], [7.616, 10.474, 20.331], [5.866, 4.107, 20.037], [9.368, 6.636, 19.844], [9.365, 2.636, 21.436], [7.7, 7.605, 13.974], [0.618, 4.094, 16.151], [7.046, 1.643, 14.095], [9.322, 9.862, 17.639], [5.867, 6.635, 19.844], [9.366, 4.108, 20.046], [5.815, 4.372, 17.382], [8.698, 9.704, 15.656], [4.546, 2.612, 17.76], [7.447, 7.866, 16.027], [7.616, 5.222, 20.327], [7.612, 3.784, 21.857], [7.306, 4.606, 14.218], [0.616, 5.224, 20.332], [5.484, 5.514, 14.057], [3.162, 8.059, 16.9], [4.788, 0.702, 15.397], [9.087, 5.8, 13.766], [2.825, 1.726, 17.895], [4.156, 5.288, 18.138], [4.661, 4.557, 15.641], [2.362, 1.388, 19.847], [2.365, 9.36, 20.046], [8.234, 2.959, 15.14], [8.672, 7.988, 17.681], [1.643, 2.492, 16.586], [0.614, 10.474, 20.332], [5.868, 1.384, 19.847], [4.229, 9.04, 15.552], [2.362, 6.638, 19.849], [1.853, 5.508, 15.608], [4.116, 5.223, 20.328], [2.304, 6.229, 11.68], [4.118, 6.589, 21.802], [9.18, 3.92, 16.741], [9.365, 9.359, 20.041], [4.117, 3.782, 21.855], [0.642, 10.338, 18.187], [5.867, 9.356, 20.04], [5.864, 0.901, 17.351], [7.635, 0.242, 18.177], [7.502, 5.055, 18.305], [0.615, 1.342, 21.807], [10.492, 6.76, 12.827], [9.192, 5.864, 17.677], [2.366, 2.636, 21.432], [4.468, 7.132, 14.858], [7.614, 9.033, 21.857], [0.613, 9.034, 21.858], [4.01, 0.105, 18.004], [0.535, 5.218, 18.028], [3.464, 6.124, 16.422], [2.364, 7.887, 21.434], [4.116, 9.031, 21.856], [0.616, 3.784, 21.86], [1.49, 0.914, 13.176], [7.616, 1.342, 21.806], [6.051, 9.27, 16.547], [4.115, 1.34, 21.801], [2.366, 4.109, 20.043], [9.365, 1.387, 19.85], [5.866, 7.885, 21.43], [9.365, 7.886, 21.43], [6.808, 5.711, 11.097], [9.891, 2.794, 11.99], [7.309, 8.904, 11.604], [5.804, 9.388, 13.729], [2.31, 8.227, 18.505], [1.972, 3.652, 12.494], [1.043, 2.236, 12.158], [5.629, 0.738, 13.83], [6.421, 6.239, 16.37]]}, "structure_after_r2SCAN": {"cell_angstrom": [10.5, 10.5, 27.0], "elements": "Si Si Si Si O Si O O O O O O O O Si O Si O O O O Si Si O Si O Si Si O Si O Si O O Si O O Si Si O Si O O O Si O Si O O O O O O O O Si O O O Si O O O O O O Si O O O Si O O O O Hf Hf Hf O O Hf O Hf O Hf O O Hf O O Hf Hf O O Hf Hf O O Hf Hf O O O O Hf O O Hf O Hf O O Hf O O O O O O O Hf O O O O Hf Hf O O O O O Hf Hf O O O O O O O O Hf Hf Li O O O Li O Ge Ge O", "tags": "101101010100101010011001100100000010100100011100110111110010110101011110122222222111122111122121111111221112212121212212111211212211122212122222111111111", "positions_angstrom": [[5.654, 1.201, 10.83], [0.029, 0.477, 6.131], [2.866, 4.683, 11.74], [1.83, 0.382, 9.644], [0.359, 4.674, 5.492], [9.346, 3.902, 10.932], [9.82, 3.483, 7.514], [8.456, 5.001, 11.709], [0.684, 6.24, 7.702], [7.194, 1.024, 11.276], [0.181, 1.954, 5.48], [3.672, 9.9, 7.783], [0.235, 7.143, 10.17], [10.15, 7.222, 5.503], [4.597, 3.846, 9.431], [7.643, 7.976, 5.581], [10.399, 5.937, 9.13], [6.54, 6.491, 7.379], [8.519, 3.264, 5.211], [5.456, 0.048, 9.69], [9.405, 1.318, 14.949], [5.299, 6.483, 8.391], [2.772, 0.63, 7.182], [2.818, 9.429, 14.086], [8.088, 10.188, 11.384], [7.267, 3.893, 7.433], [9.726, 9.904, 8.652], [1.435, 9.721, 13.371], [4.418, 3.445, 7.882], [9.18, 8.419, 6.008], [9.658, 9.838, 5.332], [4.358, 3.107, 6.312], [4.987, 6.878, 5.3], [2.139, 1.494, 8.41], [0.924, 7.18, 11.682], [1.559, 10.446, 6.34], [4.743, 0.995, 12.184], [0.732, 6.16, 6.072], [6.57, 6.749, 5.791], [4.988, 7.97, 9.121], [3.713, 6.039, 5.963], [9.44, 8.628, 7.627], [3.912, 6.239, 7.567], [5.391, 2.673, 10.21], [4.325, 9.482, 9.212], [0.224, 9.464, 14.43], [8.556, 4.02, 8.388], [9.779, 0.637, 7.576], [4.214, 4.625, 12.615], [8.987, 6.305, 15.6], [2.232, 6.563, 5.57], [8.942, 10.247, 12.76], [5.511, 5.263, 9.47], [5.706, 6.757, 12.255], [8.388, 3.238, 9.772], [6.452, 8.086, 12.722], [7.074, 5.351, 5.14], [8.817, 5.601, 8.711], [9.784, 3.941, 14.251], [9.993, 3.36, 5.903], [0.125, 4.586, 10.099], [1.262, 1.433, 10.657], [3.708, 4.437, 5.615], [0.748, 9.787, 9.175], [3.584, 1.677, 6.223], [1.264, 8.742, 12.064], [7.146, 3.866, 5.809], [3.229, 4.194, 10.207], [3.07, 9.933, 10.174], [8.819, 10.047, 9.952], [9.35, 10.326, 14.349], [5.812, 2.971, 5.578], [6.535, 2.423, 16.493], [0.314, 6.307, 21.603], [7.317, 6.307, 21.596], [3.817, 10.188, 20.126], [5.566, 2.353, 21.226], [7.316, 10.19, 20.127], [5.566, 3.823, 19.833], [9.069, 6.352, 19.64], [9.066, 2.352, 21.233], [7.502, 7.407, 13.81], [0.357, 3.863, 16.013], [6.883, 1.4, 13.992], [9.056, 9.667, 17.479], [5.568, 6.351, 19.64], [9.067, 3.823, 19.842], [5.519, 4.14, 17.193], [8.463, 9.519, 15.493], [4.227, 2.362, 17.612], [7.213, 7.694, 15.852], [7.317, 4.938, 20.123], [7.312, 3.5, 21.653], [7.147, 4.438, 14.034], [0.317, 4.94, 20.129], [5.374, 5.441, 13.975], [2.811, 7.796, 16.775], [4.602, 0.528, 15.297], [8.964, 5.657, 13.662], [2.521, 1.42, 17.688], [3.857, 5.054, 17.928], [4.435, 4.386, 15.449], [2.063, 1.104, 19.643], [2.065, 9.076, 19.842], [7.987, 2.788, 14.982], [8.399, 7.793, 17.515], [1.389, 2.264, 16.4], [0.314, 10.19, 20.129], [5.568, 1.1, 19.643], [3.957, 8.862, 15.575], [2.063, 6.354, 19.645], [1.573, 5.264, 15.41], [3.816, 4.939, 20.124], [2.227, 6.185, 11.662], [3.818, 6.305, 21.599], [8.904, 3.727, 16.583], [9.066, 9.075, 19.837], [3.817, 3.498, 21.651], [0.391, 10.111, 17.99], [5.567, 9.072, 19.836], [5.604, 0.725, 17.218], [7.358, 0.025, 17.998], [7.196, 4.83, 18.108], [0.316, 1.058, 21.604], [10.405, 6.652, 12.801], [8.898, 5.648, 17.508], [2.066, 2.352, 21.229], [4.247, 7.003, 14.775], [7.315, 8.749, 21.654], [0.313, 8.75, 21.654], [3.724, -0.192, 17.736], [0.253, 4.994, 17.854], [3.17, 5.898, 16.22], [2.065, 7.602, 21.23], [3.817, 8.747, 21.653], [0.317, 3.5, 21.656], [1.322, 0.855, 13.196], [7.317, 1.057, 21.602], [5.82, 9.042, 16.423], [3.816, 1.056, 21.598], [2.066, 3.825, 19.84], [9.066, 1.103, 19.646], [5.567, 7.601, 21.226], [9.065, 7.601, 21.226], [6.717, 5.588, 11.052], [9.807, 2.69, 11.9], [7.19, 8.833, 11.5], [5.633, 9.221, 13.598], [1.943, 7.891, 18.351], [1.857, 3.616, 12.448], [0.956, 2.179, 12.156], [5.438, 0.527, 13.74], [6.247, 6.003, 16.115]]}, "run_times": ["melt and quench of 2 cells with the learned potential PET-MAD, 64 runs (153 atoms): 1,897 to 5,195 s each on 4 vCPUs (AMD EPYC, Intel Xeon).", "r²SCAN relaxation, 127 runs (153 atoms): 91 to 842 s each on 16 vCPUs (AMD EPYC, Intel Xeon).", "HSE06 single point, 4 runs (153 atoms): 380 to 517 s each on 16 vCPUs (AMD EPYC)."]}